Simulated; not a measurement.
{"formula": "La5Nb2O12", "space_group": "C2/m", "property": "shifts of the vibrations at Γ with pressure", "method": {"name": "harmonic modes at Γ, from force constants by displacements in r²SCAN, in cells with 2% less and more volume, with the shape and atoms relaxed, in the same magnetic order", "program": "The DFT code, with our own scripts for the modes and their slopes", "known_error": "We haven't tested a magnet's slopes against measurement, but in 14 insulators without moments, half of 62 measured slopes, all under 10 cm⁻¹ per GPa, were met within 0.4."}, "notes": ["A Grüneisen parameter is −d ln ν/d ln V, and a slope is that times the frequency over the bulk modulus, both at zero pressure and 0 K.", "In our tests, two codes' Grüneisen parameters differed by up to 0.15 for lines above 170 cm⁻¹, and mostly by up to 0.4 for those from 90 to 150, and none under 90 was compared. For a line near 90 cm⁻¹ that pressure softens fast, they were −5.9 and −4.4.", "Polar modes are taken at their transverse frequencies.", "The magnetic order lowers the symmetry, and so splits some lines. Their means are given.", "The cell's angles change too, so the axes' changes needn't add up to the volume's.", "The remaining notes are on the crystal's structure and ground state.", "r²SCAN can choose the wrong magnetic order, or give one to a crystal that really has none."], "caution": "The crystal's structure or ground state is in some doubt; see the notes after the results.", "structure": {"cell": {"a": 12.962, "b": 6.118, "c": 7.857, "beta": 107.49}, "sites": [["La", "2a", 0, 0, 0], ["La", "4i", 0.3078, 0, 0.1408], ["La", "4i", 0.3085, 0, 0.6691], ["Nb", "4h", 0, 0.2334, 0.5], ["O", "4i", 0.0016, 0, 0.6853], ["O", "4i", 0.4989, 0, 0.6723], ["O", "8j", 0.1561, 0.2496, 0.0789], ["O", "8j", 0.1577, 0.261, 0.5776]], "relaxed_in": "r²SCAN", "starting_structure": "a calculated one from the Alexandria database"}, "values": {"highest_mode_slope_cm-1_per_GPa": 4.4, "highest_mode_gruneisen_parameter": 0.87, "least_gruneisen_parameter_of_modes_from_50_cm-1": 0.49, "modes": [{"frequency_cm-1": 85, "symmetry": "Au", "allowed_in": "infrared", "gruneisen_parameter": 0.7, "slope_cm-1_per_GPa": 0.4, "kinetic_energy_and_motion": "Nb 59%, La 30%"}, {"frequency_cm-1": 92, "symmetry": "Bu", "allowed_in": "infrared", "gruneisen_parameter": 0.8, "slope_cm-1_per_GPa": 0.5, "kinetic_energy_and_motion": "La 77%, Nb 18%"}, {"frequency_cm-1": 102, "symmetry": "Bg", "allowed_in": "Raman", "gruneisen_parameter": 1.2, "slope_cm-1_per_GPa": 0.9, "kinetic_energy_and_motion": "La 64%, Nb 33%"}, {"frequency_cm-1": 106, "symmetry": "Ag", "allowed_in": "Raman", "gruneisen_parameter": 1.4, "slope_cm-1_per_GPa": 1.1, "kinetic_energy_and_motion": "La 98%"}, {"frequency_cm-1": 118, "symmetry": "Au", "allowed_in": "infrared", "gruneisen_parameter": 2.0, "slope_cm-1_per_GPa": 1.6, "kinetic_energy_and_motion": "La 95%"}, {"frequency_cm-1": 119, "symmetry": "Bu", "allowed_in": "infrared", "gruneisen_parameter": 2.1, "slope_cm-1_per_GPa": 1.8, "kinetic_energy_and_motion": "La 92%"}, {"frequency_cm-1": 131, "symmetry": "Bu", "allowed_in": "infrared", "gruneisen_parameter": 2.2, "slope_cm-1_per_GPa": 2.0, "kinetic_energy_and_motion": "La 85%"}, {"frequency_cm-1": 132, "symmetry": "Au", "allowed_in": "infrared", "gruneisen_parameter": 1.9, "slope_cm-1_per_GPa": 1.7, "kinetic_energy_and_motion": "La 88%"}, {"frequency_cm-1": 133, "symmetry": "Ag", "allowed_in": "Raman", "gruneisen_parameter": 1.8, "slope_cm-1_per_GPa": 1.7, "kinetic_energy_and_motion": "La 98%"}, {"frequency_cm-1": 137, "symmetry": "Bg", "allowed_in": "Raman", "gruneisen_parameter": 2.1, "slope_cm-1_per_GPa": 2.0, "kinetic_energy_and_motion": "Nb 70%, La 27%"}, {"frequency_cm-1": 142, "symmetry": "Ag", "allowed_in": "Raman", "gruneisen_parameter": 1.9, "slope_cm-1_per_GPa": 2.0, "kinetic_energy_and_motion": "La 95%"}, {"frequency_cm-1": 159, "symmetry": "Bu", "allowed_in": "infrared", "gruneisen_parameter": 1.0, "slope_cm-1_per_GPa": 1.1, "kinetic_energy_and_motion": "O 51%, La 40%"}, {"frequency_cm-1": 167, "symmetry": "Bg", "allowed_in": "Raman", "gruneisen_parameter": 1.2, "slope_cm-1_per_GPa": 1.5, "kinetic_energy_and_motion": "La 74%, Nb 23%"}, {"frequency_cm-1": 175, "symmetry": "Bu", "allowed_in": "infrared", "gruneisen_parameter": 2.41, "slope_cm-1_per_GPa": 3.0, "kinetic_energy_and_motion": "La 57%, O 25%, Nb 18%"}, {"frequency_cm-1": 183, "symmetry": "Ag", "allowed_in": "Raman", "gruneisen_parameter": 0.95, "slope_cm-1_per_GPa": 1.2, "kinetic_energy_and_motion": "La 54%, O 45%"}, {"frequency_cm-1": 200, "symmetry": "Bu", "allowed_in": "infrared", "gruneisen_parameter": 2.2, "slope_cm-1_per_GPa": 3.1, "kinetic_energy_and_motion": "La 70%, O 21%"}, {"frequency_cm-1": 206, "symmetry": "Ag", "allowed_in": "Raman", "gruneisen_parameter": 0.49, "slope_cm-1_per_GPa": 0.7, "kinetic_energy_and_motion": "O 59%, La 40%"}, {"frequency_cm-1": 207, "symmetry": "Bg", "allowed_in": "Raman", "gruneisen_parameter": 3.18, "slope_cm-1_per_GPa": 4.7, "kinetic_energy_and_motion": "O 95%"}, {"frequency_cm-1": 217, "symmetry": "Au", "allowed_in": "infrared", "gruneisen_parameter": 4.02, "slope_cm-1_per_GPa": 6.2, "kinetic_energy_and_motion": "O 79%; stretches Nb–O"}, {"frequency_cm-1": 236, "symmetry": "Bg", "allowed_in": "Raman", "gruneisen_parameter": 1.13, "slope_cm-1_per_GPa": 1.9, "kinetic_energy_and_motion": "Nb 39%, O 34%, La 27%"}, {"frequency_cm-1": 244, "symmetry": "Au", "allowed_in": "infrared", "gruneisen_parameter": 3.23, "slope_cm-1_per_GPa": 5.6, "kinetic_energy_and_motion": "O 99%"}, {"frequency_cm-1": 267, "symmetry": "Bu", "allowed_in": "infrared", "gruneisen_parameter": 1.54, "slope_cm-1_per_GPa": 2.9, "kinetic_energy_and_motion": "O 71%"}, {"frequency_cm-1": 268, "symmetry": "Au", "allowed_in": "infrared", "gruneisen_parameter": 1.87, "slope_cm-1_per_GPa": 3.5, "kinetic_energy_and_motion": "O 99%"}, {"frequency_cm-1": 269, "symmetry": "Bg", "allowed_in": "Raman", "gruneisen_parameter": 2.68, "slope_cm-1_per_GPa": 5.1, "kinetic_energy_and_motion": "O 95%"}, {"frequency_cm-1": 274, "symmetry": "Au", "allowed_in": "infrared", "gruneisen_parameter": 2.43, "slope_cm-1_per_GPa": 4.7, "kinetic_energy_and_motion": "O 93%"}, {"frequency_cm-1": 275, "symmetry": "Bu", "allowed_in": "infrared", "gruneisen_parameter": 1.71, "slope_cm-1_per_GPa": 3.3, "kinetic_energy_and_motion": "O 81%"}, {"frequency_cm-1": 279, "symmetry": "Ag", "allowed_in": "Raman", "gruneisen_parameter": 0.71, "slope_cm-1_per_GPa": 1.4, "kinetic_energy_and_motion": "Nb 55%, O 39%"}, {"frequency_cm-1": 287, "symmetry": "Bu", "allowed_in": "infrared", "gruneisen_parameter": 1.65, "slope_cm-1_per_GPa": 3.4, "kinetic_energy_and_motion": "O 71%, La 23%"}, {"frequency_cm-1": 301, "symmetry": "Au", "allowed_in": "infrared", "gruneisen_parameter": 1.47, "slope_cm-1_per_GPa": 3.1, "kinetic_energy_and_motion": "O 100%"}, {"frequency_cm-1": 308, "symmetry": "Bg", "allowed_in": "Raman", "gruneisen_parameter": 1.81, "slope_cm-1_per_GPa": 3.9, "kinetic_energy_and_motion": "O 99%"}, {"frequency_cm-1": 310, "symmetry": "Bg", "allowed_in": "Raman", "gruneisen_parameter": 1.31, "slope_cm-1_per_GPa": 2.9, "kinetic_energy_and_motion": "O 89%"}, {"frequency_cm-1": 317, "symmetry": "Ag", "allowed_in": "Raman", "gruneisen_parameter": 1.2, "slope_cm-1_per_GPa": 2.7, "kinetic_energy_and_motion": "O 94%"}, {"frequency_cm-1": 330, "symmetry": "Bg", "allowed_in": "Raman", "gruneisen_parameter": 1.61, "slope_cm-1_per_GPa": 3.8, "kinetic_energy_and_motion": "O 98%"}, {"frequency_cm-1": 333, "symmetry": "Ag", "allowed_in": "Raman", "gruneisen_parameter": 1.16, "slope_cm-1_per_GPa": 2.7, "kinetic_energy_and_motion": "O 98%"}, {"frequency_cm-1": 337, "symmetry": "Au", "allowed_in": "infrared", "gruneisen_parameter": 2.08, "slope_cm-1_per_GPa": 5.0, "kinetic_energy_and_motion": "O 98%"}, {"frequency_cm-1": 346, "symmetry": "Bu", "allowed_in": "infrared", "gruneisen_parameter": 1.16, "slope_cm-1_per_GPa": 2.8, "kinetic_energy_and_motion": "O 85%"}, {"frequency_cm-1": 375, "symmetry": "Au", "allowed_in": "infrared", "gruneisen_parameter": 1.48, "slope_cm-1_per_GPa": 3.9, "kinetic_energy_and_motion": "O 99%; stretches Nb–O"}, {"frequency_cm-1": 385, "symmetry": "Bu", "allowed_in": "infrared", "gruneisen_parameter": 1.29, "slope_cm-1_per_GPa": 3.5, "kinetic_energy_and_motion": "O 97%"}, {"frequency_cm-1": 386, "symmetry": "Ag", "allowed_in": "Raman", "gruneisen_parameter": 0.93, "slope_cm-1_per_GPa": 2.5, "kinetic_energy_and_motion": "O 85%"}, {"frequency_cm-1": 389, "symmetry": "Ag", "allowed_in": "Raman", "gruneisen_parameter": 1.19, "slope_cm-1_per_GPa": 3.3, "kinetic_energy_and_motion": "O 86%"}, {"frequency_cm-1": 407, "symmetry": "Bg", "allowed_in": "Raman", "gruneisen_parameter": 1.1, "slope_cm-1_per_GPa": 3.2, "kinetic_energy_and_motion": "O 100%; stretches Nb–O"}, {"frequency_cm-1": 411, "symmetry": "Bu", "allowed_in": "infrared", "gruneisen_parameter": 1.17, "slope_cm-1_per_GPa": 3.4, "kinetic_energy_and_motion": "O 93%"}, {"frequency_cm-1": 424, "symmetry": "Bg", "allowed_in": "Raman", "gruneisen_parameter": 1.08, "slope_cm-1_per_GPa": 3.2, "kinetic_energy_and_motion": "O 97%; stretches Nb–O"}, {"frequency_cm-1": 425, "symmetry": "Bu", "allowed_in": "infrared", "gruneisen_parameter": 1.32, "slope_cm-1_per_GPa": 4.0, "kinetic_energy_and_motion": "O 90%; stretches Nb–O"}, {"frequency_cm-1": 436, "symmetry": "Ag", "allowed_in": "Raman", "gruneisen_parameter": 1.57, "slope_cm-1_per_GPa": 4.8, "kinetic_energy_and_motion": "O 99%"}, {"frequency_cm-1": 454, "symmetry": "Ag", "allowed_in": "Raman", "gruneisen_parameter": 0.85, "slope_cm-1_per_GPa": 2.7, "kinetic_energy_and_motion": "O 95%; stretches Nb–O"}, {"frequency_cm-1": 501, "symmetry": "Ag", "allowed_in": "Raman", "gruneisen_parameter": 1.05, "slope_cm-1_per_GPa": 3.7, "kinetic_energy_and_motion": "O 99%"}, {"frequency_cm-1": 515, "symmetry": "Bg", "allowed_in": "Raman", "gruneisen_parameter": 1.24, "slope_cm-1_per_GPa": 4.5, "kinetic_energy_and_motion": "O 85%; stretches Nb–O"}, {"frequency_cm-1": 519, "symmetry": "Bu", "allowed_in": "infrared", "gruneisen_parameter": 1.03, "slope_cm-1_per_GPa": 3.8, "kinetic_energy_and_motion": "O 88%"}, {"frequency_cm-1": 551, "symmetry": "Bu", "allowed_in": "infrared", "gruneisen_parameter": 1.13, "slope_cm-1_per_GPa": 4.4, "kinetic_energy_and_motion": "O 97%"}, {"frequency_cm-1": 596, "symmetry": "Bu", "allowed_in": "infrared", "gruneisen_parameter": 1.14, "slope_cm-1_per_GPa": 4.8, "kinetic_energy_and_motion": "O 80%, Nb 19%; stretches Nb–O"}, {"frequency_cm-1": 610, "symmetry": "Au", "allowed_in": "infrared", "gruneisen_parameter": 1.07, "slope_cm-1_per_GPa": 4.6, "kinetic_energy_and_motion": "O 100%; stretches Nb–O"}, {"frequency_cm-1": 616, "symmetry": "Ag", "allowed_in": "Raman", "gruneisen_parameter": 1.34, "slope_cm-1_per_GPa": 5.9, "kinetic_energy_and_motion": "O 95%; stretches Nb–O"}, {"frequency_cm-1": 711, "symmetry": "Ag", "allowed_in": "Raman", "gruneisen_parameter": 0.87, "slope_cm-1_per_GPa": 4.4, "kinetic_energy_and_motion": "O 100%; stretches Nb–O"}], "bulk_modulus_GPa": 141, "percent_change_of_axes_for_1_percent_of_volume": {"a": 0.28, "b": 0.34, "c": 0.39}}, "ground_state": {"method": "r²SCAN", "program": "dft", "energy_above_hull_meV_per_atom": 13, "magnetic_order": "antiferromagnetic"}, "notes_on_the_results": {"notes": ["A separate calculation of its harmonic spectrum, by frozen waves, found no imaginary mode at its own wavevectors.", "The remaining notes are on the crystal's structure and ground state.", "Where a spin is spread over several atoms, as here, the gap in r²SCAN was typically about half of HSE06's in our tests."]}, "run_times": {"this_property": ["r²SCAN relaxation in a fixed cell, 9 runs (38 atoms, 72 k-points, spin-polarised): from 72 s (1 step) to 2.2 min (5 steps) on 16 vCPUs (AMD EPYC), summing to 17 min.", "r²SCAN finite-difference Γ-point phonons with their ground state, 3 runs (38 atoms, 48 k-points, spin-polarised): 35 to 40 min each on 16 vCPUs (AMD EPYC), summing to 1.9 h.", "Together these used 34 vCPU-hours."]}}